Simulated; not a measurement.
{"formula": "La2MgRu", "space_group": "Cmcm", "property": "orbital make-up of the electronic states", "method": {"name": "r²SCAN+rVV10, with Löwdin's projections of the states", "program": "our DFT code", "known_error": "In our tests on 61 crystals, our DFT code and VASP agreed within 0.05 eV on a centre and 1 point on a share nine times in ten, but another choice of orbitals often changes a share by 10 to 60% of itself, and typically moves a centre by 0.1 eV, or by 0.3 for an early metal's d and 0.7 for a metal's p."}, "notes": ["Our DFT code projects the states on free atoms' orbitals, made orthogonal by Löwdin's method, and our own script averages over energy, so counts and shares are approximate.", "A shell's centre is the mean energy of the middle 80% of its filled states, over all its element's atoms, and its marks are the means around their 10% and 90% points. Its count includes its share of the bonds, so a formally empty shell has one too.", "Energies are from the Fermi level, and states are counted down to −12 eV, or −17 for La 5d. A shell may have gaps between its marks, so its centre is a mean and needn't be a level. Weight in a distant band can pull a mark far out, and the centre too.", "Densities of states are of both spins, and are converged to about 5%, except beside narrow peaks and in dips. Those at the Fermi level are averaged over about 0.1 eV, so beside a steep edge they take in its tail.", "The rest of the states lies in shells that aren't named, such as most elements' outer s, or in no orbital, as between the atoms. Most metals' empty p shells aren't projected on, so their neighbours' counts and shares take in part of that weight.", "The d shell of La is wide enough to take in part of the neighbours' states, so its weight in the filled states and at the Fermi level can be too high.", "The f shell of La is empty in the free atom, so its count is mixed in from other states, and its weight in the filled states and at the Fermi level depends much on the projection."], "values": {"filled_shells": {"La 5d": {"electrons_per_atom": 2.3, "centre_eV": -1.67, "lower_mark_eV": -3.0, "upper_mark_eV": -0.3}, "La 4f": {"electrons_per_atom": 0.2, "centre_eV": -1.55, "lower_mark_eV": -2.5, "upper_mark_eV": -0.3}, "Ru 4d": {"electrons_per_atom": 7.5, "centre_eV": -1.88, "lower_mark_eV": -2.7, "upper_mark_eV": -1.1}}, "states_at_the_fermi_level_per_eV_per_atom": 0.72, "mean_states_per_eV_per_atom_in_ranges_from_the_fermi_level": {"−1.5 to 0 eV": 0.83, "−0.3 to 0 eV": 0.87, "0 to 0.3 eV": 0.82, "0 to 1.5 eV": 0.82}, "shares_at_the_fermi_level_percent": {"La 5d": 58, "Ru 4d": 10, "La 4f": 5, "the rest": 27}, "states_at_the_fermi_level_per_eV_per_atom_of_its_element": {"La 5d": 0.84, "La 4f": 0.066, "Ru 4d": 0.29}}, "structure": {"cell": {"a": 4.073, "b": 15.84, "c": 7.228}, "sites": [["La", "8f", 0, 0.1512, -0.0002], ["Mg", "4c", 0, 0.5113, 0.25], ["Ru", "4c", 0, 0.683, 0.25]], "relaxed_in": "r²SCAN+rVV10", "starting_structure": "a calculated one from the Alexandria database"}, "ground_state": {"method": "r²SCAN+rVV10", "program": "our DFT code", "energy_above_hull_meV_per_atom": 81, "magnetic_order": "none"}, "notes_on_the_results": {"notes": ["Within 1.5 eV of the Fermi level the density of states, per eV and atom and averaged over about 0.1 eV, is highest (1.97) at the lower end of that range. Within 1.5 eV of the Fermi level it is lowest (0.28) at −0.70 eV."]}, "run_times": {"this_property": ["Our DFT code, r²SCAN+rVV10 single point with density of states (8 atoms, 405 k-points, 2,601-point k-mesh for the density of states): 38 s on 16 vCPUs (AMD EPYC)."]}}